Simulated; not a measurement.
{"material": "ZrMo₂ on F-terminated diamond(111)", "family": "contacts to diamond", "design": {"semiconductor": "diamond", "face": "(111)", "contact": "ZrMo2", "termination": "F"}, "name": "ZrMo₂ on F-terminated diamond(111)", "semiconductor": "diamond", "semiconductor_face": "(111)", "contact": "ZrMo2", "contact_structure": "relaxed from COD 1522745", "contact_space_group": "Fd-3m", "spin": "none, so any magnetic order is left out", "terminating_element": "F", "segregated_element": null, "method": "Periodic cells of alternating semiconductor and contact, each with two interfaces and its own orientation of the contact, which takes the strain. The learned potential PET-MAD chose each cell's endings and arrangement. Our DFT code then relaxed all but the semiconductor's middle in r²SCAN (PAW, 480 eV). A barrier joins r²SCAN's Fermi level to the bulk's HSE06 band edges through the electrostatic potential in that middle, with spin–orbit coupling in the valence edge. It and the interface energy are means of the cell's two interfaces. The interface energy is against the bulk semiconductor and the strained contact, whose strain energy is the learned potential's, at the chemical potentials given, which are in the middle of any range that is left free, and against the pure element for any added atoms. That with no reservoir has each cell at the potentials that favour it least, of those that the two crystals allow. A relaxation has settled once its forces are under 0.12 eV/Å and the next step promises under 0.03 eV, or once they are under 0.35 eV/Å and two steps have gained under 0.03 eV.", "check_against_measurements": {"summary": "This method failed its comparison with measurements on such contacts. Against published hole barriers of 38 contacts on bare or terminated diamond, it was 0.62 eV off (root mean square), and 0.31 eV too high on average. The difference between two contacts or terminations was 0.66 eV off, which ties with the 0.67 eV of predicting none. Compounds and interface energies are unchecked. That comparison came before terminated faces were made to keep their order, and a rerun of most of those cases was no better. The calculated gap is 5.30 eV, against a measured 5.47 (as quoted by Baumann and Nemanich, Journal of Applied Physics 83, 2072, 1998). So these values are this method's, and aren't known to be a real contact's.", "properties": {}}, "notes": ["the interface energy includes the added atoms' binding, against their own gas or crystal, so it can be negative", "every interface is clean and at 0 K; the search lets the outer 3 to 4 Å of each crystal mix, which for a reactive metal can take up most or all of the contact, as that may be only 11 Å thick", "the search is short and can miss the lowest arrangement, and the barriers have no image lowering or band bending", "the k-mesh is shifted to leave out the zone's centre, so states at a band's very edge aren't sampled; a negative barrier means that the Fermi level lies in the band, and its size is rough", "VASP supplied the band edges' small steps from the k-mesh to the true extrema, and the spin–orbit shift", "each face has one terminating atom for each of its outer atoms, and the search favoured arrangements that keep that layer on it under the contact"], "caution": "Some of these results are doubtful; see the notes after them.", "electron_barrier_eV": 0.27, "hole_barrier_eV": 5.03, "hse06_band_gap_eV": 5.3, "interface_energy_J_per_m2": -3.33, "interface_energy_with_no_reservoir_J_per_m2": -3.25, "values_are": "means over the cells", "cells_without_a_result": 0, "barrier_standard_error_eV": 0.12, "barrier_standard_error_is": "from the 0.23 eV by which such a contact's cells usually scatter", "chemical_potentials_against_the_elements_eV": {"C": 0.0, "Zr": -0.2, "Mo": -0.1}, "cells": [{"contact_face": "(311)", "contact_strains_percent": [-2.1, -6.2], "area_angstrom2": 43.9, "formula": "C160F16Mo21Zr12", "electron_barrier_eV": 0.29, "hole_barrier_eV": 5.0, "interface_energy_J_per_m2": -3.1, "rough_electron_barriers_at_the_semiconductors_upper_and_lower_faces_from_the_field_in_its_middle_eV": [0.08, 0.51], "k_mesh": [6, 4, 1], "largest_force_eV_per_angstrom": 0.338, "relaxation_settled": true, "thickest_mixed_layer_angstrom": 0.0, "contact_atoms": 33, "contact_atoms_over_3.6_angstrom_from_the_semiconductors": 33, "structure_from_the_learned_potential": {"lattice_angstrom": [[-5.035, 0.0, 0.0], [2.518, -8.722, 0.0], [-0.046, 3.327, 38.067]], "species": ["Zr", "Mo", "Mo", "Mo", "Zr", "Mo", "Zr", "Mo", "Mo", "Mo", "Zr", "F", "F", "F", "F", "F", "F", "F", "F", "C", "C", "C", "C", "C", "C", "C", "C", "C", "C", "C", "C", "C", "C", "C", "C", "C", "C", "C", "C", "C", "C", "C", "C", "C", "C", "C", "C", "C", "C", "C", "C", "C", "C", "C", "C", "C", "C", "C", "C", "C", "C", "C", "C", "C", "C", "C", "C", "C", "C", "C", "C", "C", "C", "C", "C", "C", "C", "C", "C", "C", "C", "C", "C", "C", "C", "C", "C", "C", "C", "C", "C", "C", "C", "C", "C", "C", "C", "C", "C", "C", "C", "C", "C", "C", "C", "C", "C", "C", "C", "C", "C", "C", "C", "C", "C", "C", "C", "C", "C", "C", "C", "C", "C", "C", "C", "C", "C", "C", "C", "C", "C", "C", "C", "C", "C", "C", "C", "C", "C", "C", "C", "C", "C", "C", "C", "C", "C", "C", "C", "C", "C", "C", "C", "C", "C", "C", "C", "C", "C", "C", "C", "C", "C", "C", "C", "C", "C", "C", "C", "C", "C", "C", "C", "C", "C", "C", "C", "C", "C", "F", "F", "F", "F", "F", "F", "F", "F", "Zr", "Mo", "Zr", "Mo", "Zr", "Mo", "Mo", "Mo", "Zr", "Mo", "Zr", "Mo", "Mo", "Mo", "Zr", "Mo", "Zr", "Mo", "Mo", "Mo", "Zr", "Mo"], "cartesian_positions_angstrom": [[-1.235, -2.575, -16.926], [-3.758, -4.175, -16.665], [0.019, -8.524, -16.604], [-2.501, -8.508, -16.584], [-1.252, -5.751, -16.356], [-3.771, -1.801, -15.447], [1.229, -6.525, -14.605], [-0.076, -3.797, -14.361], [-2.417, -3.84, -14.375], [-1.412, -8.015, -14.336], [-1.272, -1.022, -14.013], [1.272, -6.546, -11.935], [-1.271, -6.545, -11.921], [-2.51, -0.005, -11.915], [-5.039, 0.005, -11.914], [-2.526, -4.354, -11.916], [0.011, -4.352, -11.914], [-3.774, -2.169, -11.892], [-1.259, -2.188, -11.889], [-1.26, -6.54, -10.518], [1.26, -6.536, -10.516], [-2.518, -4.354, -10.506], [0.002, -4.356, -10.504], [-2.515, -0.001, -10.492], [-3.776, -2.177, -10.497], [0.001, -0.0, -10.489], [-1.258, -2.174, -10.471], [-2.517, -5.81, -10.036], [0.001, -5.813, -10.033], [1.26, -7.989, -10.03], [-1.256, -7.992, -10.026], [-3.775, -3.631, -10.022], [-1.257, -3.633, -10.02], [-2.519, -1.451, -10.01], [0.004, -1.451, -10.009], [-2.517, -5.815, -8.476], [0.001, -5.814, -8.474], [-1.256, -7.994, -8.469], [1.26, -7.992, -8.471], [-3.775, -3.633, -8.469], [-1.257, -3.632, -8.466], [-2.516, -1.45, -8.461], [0.001, -1.45, -8.46], [-2.516, -7.266, -7.96], [-1.258, -5.087, -7.96], [0.002, -7.266, -7.961], [1.261, -5.087, -7.96], [-1.257, -0.724, -7.952], [-3.774, -0.724, -7.953], [-2.516, -2.906, -7.955], [0.003, -2.907, -7.956], [-2.516, -7.266, -6.416], [1.261, -5.088, -6.416], [-1.258, -0.724, -6.412], [-1.257, -5.088, -6.416], [0.001, -7.268, -6.417], [-3.775, -0.725, -6.413], [0.002, -2.907, -6.415], [-2.516, -2.905, -6.415], [0.002, -4.361, -5.903], [-2.515, -4.359, -5.904], [-3.775, -2.179, -5.901], [-1.257, -6.54, -5.903], [-1.256, -2.18, -5.902], [2.52, -8.72, -5.9], [-2.516, 0.002, -5.9], [1.26, -6.541, -5.902], [-2.517, -4.361, -4.367], [-3.776, -2.181, -4.365], [0.0, -4.361, -4.367], [2.518, -8.72, -4.365], [-1.258, -2.182, -4.366], [0.001, -8.72, -4.365], [-1.258, -6.54, -4.366], [1.26, -6.54, -4.365], [0.001, -1.453, -3.852], [1.26, -7.993, -3.85], [0.001, -5.813, -3.852], [-2.516, -1.453, -3.852], [-1.258, -7.994, -3.853], [-2.516, -5.813, -3.852], [-3.775, -3.634, -3.852], [-1.259, -3.635, -3.852], [0.0, -1.454, -2.313], [1.259, -7.995, -2.313], [0.0, -5.814, -2.313], [-2.518, -1.454, -2.313], [-1.259, -7.995, -2.313], [-2.518, -5.814, -2.313], [-3.777, -3.634, -2.313], [-1.259, -3.634, -2.313], [-3.777, -0.727, -1.799], [-2.518, -7.268, -1.799], [1.259, -5.088, -1.799], [-1.259, -0.727, -1.799], [0.0, -7.268, -1.799], [-1.259, -5.088, -1.799], [-2.518, -2.907, -1.799], [0.0, -2.907, -1.799], [-3.777, -0.727, -0.257], [-2.518, -7.268, -0.257], [1.259, -5.088, -0.257], [-1.259, -0.727, -0.257], [0.0, -7.268, -0.257], [-1.259, -5.088, -0.257], [-2.518, -2.907, -0.257], [0.0, -2.907, -0.257], [-2.518, 0.0, 0.257], [-1.259, -6.541, 0.257], [-2.518, -4.361, 0.257], [0.0, 0.0, 0.257], [1.259, -6.541, 0.257], [0.0, -4.361, 0.257], [-1.259, -2.18, 0.257], [-3.777, -2.18, 0.257], [-2.518, 0.0, 1.799], [-1.259, -6.541, 1.799], [-2.518, -4.361, 1.799], [0.0, 0.0, 1.799], [1.259, -6.541, 1.799], [0.0, -4.361, 1.799], [-1.259, -2.18, 1.799], [-3.777, -2.18, 1.799], [1.259, -7.995, 2.313], [0.0, -5.814, 2.313], [-1.259, -3.634, 2.313], [-1.259, -7.995, 2.313], [-2.518, -5.814, 2.313], [-3.777, -3.634, 2.313], [0.0, -1.454, 2.313], [-2.518, -1.454, 2.313], [1.256, -7.988, 3.854], [-0.0, -5.81, 3.855], [-1.258, -3.632, 3.85], [-1.258, -7.989, 3.851], [-2.52, -5.808, 3.854], [-3.778, -3.63, 3.849], [-0.001, -1.45, 3.85], [-2.518, -1.453, 3.848], [-2.516, -7.261, 4.368], [-3.778, -0.723, 4.361], [0.001, -2.906, 4.361], [-1.26, -5.085, 4.364], [-0.0, -7.265, 4.369], [-1.259, -0.722, 4.362], [-2.518, -2.905, 4.359], [1.258, -5.085, 4.367], [-3.777, -0.722, 5.898], [-1.26, -5.084, 5.909], [-0.002, -2.906, 5.898], [-2.52, -7.262, 5.908], [-2.521, -2.906, 5.897], [-1.26, -0.723, 5.898], [1.255, -5.084, 5.909], [-0.0, -7.26, 5.908], [-2.521, -8.715, 6.414], [-3.78, -2.177, 6.405], [-1.26, -2.179, 6.404], [-0.001, -4.358, 6.421], [-0.0, -8.717, 6.412], [-2.522, -4.359, 6.418], [-1.26, -6.538, 6.424], [1.257, -6.536, 6.426], [-1.264, -2.18, 7.953], [-3.782, -2.177, 7.951], [-2.518, -8.712, 7.964], [-0.004, -8.712, 7.963], [-0.003, -4.358, 7.974], [-2.522, -4.356, 7.973], [-1.261, -6.532, 7.977], [1.258, -6.532, 7.983], [-2.521, -1.447, 8.411], [-0.005, -1.444, 8.413], [-1.261, -3.633, 8.435], [-3.781, -3.626, 8.444], [1.257, -7.991, 8.444], [-1.261, -7.989, 8.458], [-0.001, -5.808, 8.47], [-2.518, -5.808, 8.473], [-2.532, -1.459, 9.838], [0.005, -1.46, 9.838], [-3.778, -3.619, 9.859], [-1.259, -8.007, 9.852], [-1.259, -3.609, 9.862], [-0.001, -5.804, 9.868], [1.258, -7.986, 9.87], [-2.52, -5.804, 9.869], [-1.277, -0.766, 11.841], [-3.819, -2.389, 12.154], [-1.268, -4.009, 12.307], [-1.271, -8.462, 13.113], [1.251, -4.766, 14.032], [-1.269, -6.375, 14.201], [-2.53, -1.976, 14.326], [-0.004, -1.976, 14.325], [1.251, -7.927, 14.604], [-1.266, -4.036, 15.47], [-3.785, 0.018, 16.367], [-1.266, -1.6, 16.637], [-0.006, -5.959, 16.689], [-2.528, -5.959, 16.688], [-3.783, -3.192, 16.963], [1.25, -7.929, 17.857], [-1.269, -3.988, 18.77], [1.256, -5.577, 19.103], [-0.02, -1.212, 19.035], [-2.53, -1.216, 19.036], [-1.269, -7.174, 19.355], [-3.802, -3.214, 20.259]]}, "structure_relaxed_in_r2scan": {"lattice_angstrom": [[-5.035, 0.0, 0.0], [2.518, -8.722, 0.0], [-0.009, 3.257, 40.296]], "species": ["Zr", "Mo", "Mo", "Mo", "Zr", "Mo", "Zr", "Mo", "Mo", "Mo", "Zr", "F", "F", "F", "F", "F", "F", "F", "F", "C", "C", "C", "C", "C", "C", "C", "C", "C", "C", "C", "C", "C", "C", "C", "C", "C", "C", "C", "C", "C", "C", "C", "C", "C", "C", "C", "C", "C", "C", "C", "C", "C", "C", "C", "C", "C", "C", "C", "C", "C", "C", "C", "C", "C", "C", "C", "C", "C", "C", "C", "C", "C", "C", "C", "C", "C", "C", "C", "C", "C", "C", "C", "C", "C", "C", "C", "C", "C", "C", "C", "C", "C", "C", "C", "C", "C", "C", "C", "C", "C", "C", "C", "C", "C", "C", "C", "C", "C", "C", "C", "C", "C", "C", "C", "C", "C", "C", "C", "C", "C", "C", "C", "C", "C", "C", "C", "C", "C", "C", "C", "C", "C", "C", "C", "C", "C", "C", "C", "C", "C", "C", "C", "C", "C", "C", "C", "C", "C", "C", "C", "C", "C", "C", "C", "C", "C", "C", "C", "C", "C", "C", "C", "C", "C", "C", "C", "C", "C", "C", "C", "C", "C", "C", "C", "C", "C", "C", "C", "C", "F", "F", "F", "F", "F", "F", "F", "F", "Zr", "Mo", "Zr", "Mo", "Zr", "Mo", "Mo", "Mo", "Zr", "Mo", "Zr", "Mo", "Mo", "Mo", "Zr", "Mo", "Zr", "Mo", "Mo", "Mo", "Zr", "Mo"], "cartesian_positions_angstrom": [[-1.276, -2.579, -18.366], [-3.802, -4.163, -18.079], [-0.011, -8.52, -18.091], [-2.527, -8.53, -18.082], [-1.278, -5.746, -17.778], [-3.788, -1.817, -16.846], [1.232, -6.603, -16.027], [-0.099, -3.827, -15.752], [-2.458, -3.838, -15.745], [-1.29, -8.129, -15.756], [-1.27, -1.065, -15.512], [1.263, -6.533, -11.888], [-1.264, -6.538, -11.891], [-2.519, -0.003, -11.888], [-5.034, 0.002, -11.889], [-2.525, -4.366, -11.89], [0.004, -4.363, -11.889], [-3.775, -2.182, -11.89], [-1.261, -2.18, -11.888], [-1.261, -6.542, -10.531], [1.257, -6.542, -10.529], [-2.518, -4.362, -10.531], [-0.002, -4.362, -10.53], [-2.518, -0.001, -10.526], [-3.776, -2.183, -10.53], [-0.0, 0.0, -10.527], [-1.258, -2.18, -10.527], [-2.52, -5.815, -10.028], [-0.002, -5.815, -10.027], [1.259, -7.995, -10.024], [-1.259, -7.995, -10.024], [-3.778, -3.636, -10.028], [-1.26, -3.634, -10.026], [-2.519, -1.456, -10.026], [0.001, -1.454, -10.026], [-2.516, -5.813, -8.481], [-0.002, -5.816, -8.48], [-1.26, -7.996, -8.478], [1.258, -7.995, -8.478], [-3.778, -3.637, -8.481], [-1.259, -3.633, -8.479], [-2.517, -1.456, -8.478], [-0.001, -1.454, -8.478], [-2.518, -7.267, -7.967], [-1.259, -5.086, -7.965], [-0.001, -7.268, -7.964], [1.258, -5.091, -7.967], [-1.26, -0.726, -7.965], [-3.776, -0.728, -7.964], [-2.52, -2.91, -7.965], [0.001, -2.908, -7.965], [-2.518, -7.269, -6.425], [1.258, -5.09, -6.426], [-1.26, -0.728, -6.423], [-1.259, -5.088, -6.423], [-0.002, -7.269, -6.423], [-3.777, -0.727, -6.422], [-0.0, -2.908, -6.424], [-2.519, -2.909, -6.424], [0.001, -4.362, -5.911], [-2.519, -4.363, -5.911], [-3.777, -2.181, -5.91], [-1.261, -6.542, -5.911], [-1.26, -2.182, -5.912], [2.516, -8.722, -5.911], [-2.518, -0.001, -5.909], [1.258, -6.543, -5.91], [-2.517, -4.361, -4.369], [-3.777, -2.181, -4.368], [-0.001, -4.363, -4.369], [2.516, -8.722, -4.37], [-1.259, -2.18, -4.37], [0.0, -8.722, -4.367], [-1.26, -6.543, -4.369], [1.259, -6.541, -4.368], [-0.0, -1.453, -3.854], [1.259, -7.994, -3.854], [-0.002, -5.816, -3.855], [-2.518, -1.454, -3.855], [-1.26, -7.997, -3.855], [-2.517, -5.814, -3.855], [-3.777, -3.636, -3.856], [-1.258, -3.634, -3.855], [0.0, -1.454, -2.313], [1.259, -7.995, -2.313], [0.0, -5.814, -2.313], [-2.518, -1.454, -2.313], [-1.259, -7.995, -2.313], [-2.518, -5.814, -2.313], [-3.777, -3.634, -2.313], [-1.259, -3.634, -2.313], [-3.777, -0.727, -1.799], [-2.518, -7.268, -1.799], [1.259, -5.088, -1.799], [-1.259, -0.727, -1.799], [0.0, -7.268, -1.799], [-1.259, -5.088, -1.799], [-2.518, -2.907, -1.799], [0.0, -2.907, -1.799], [-3.777, -0.727, -0.257], [-2.518, -7.268, -0.257], [1.259, -5.088, -0.257], [-1.259, -0.727, -0.257], [0.0, -7.268, -0.257], [-1.259, -5.088, -0.257], [-2.518, -2.907, -0.257], [0.0, -2.907, -0.257], [-2.518, 0.0, 0.257], [-1.259, -6.541, 0.257], [-2.518, -4.361, 0.257], [0.0, 0.0, 0.257], [1.259, -6.541, 0.257], [0.0, -4.361, 0.257], [-1.259, -2.18, 0.257], [-3.777, -2.18, 0.257], [-2.518, 0.0, 1.799], [-1.259, -6.541, 1.799], [-2.518, -4.361, 1.799], [0.0, 0.0, 1.799], [1.259, -6.541, 1.799], [0.0, -4.361, 1.799], [-1.259, -2.18, 1.799], [-3.777, -2.18, 1.799], [1.259, -7.995, 2.313], [0.0, -5.814, 2.313], [-1.259, -3.634, 2.313], [-1.259, -7.995, 2.313], [-2.518, -5.814, 2.313], [-3.777, -3.634, 2.313], [0.0, -1.454, 2.313], [-2.518, -1.454, 2.313], [1.258, -7.994, 3.855], [0.001, -5.816, 3.855], [-1.259, -3.635, 3.854], [-1.258, -7.994, 3.855], [-2.518, -5.816, 3.855], [-3.776, -3.632, 3.854], [0.002, -1.454, 3.854], [-2.517, -1.451, 3.854], [-2.517, -7.269, 4.37], [-3.776, -0.726, 4.368], [-0.0, -2.908, 4.368], [-1.258, -5.089, 4.366], [0.0, -7.268, 4.37], [-1.257, -0.727, 4.368], [-2.516, -2.906, 4.366], [1.26, -5.086, 4.367], [-3.776, -0.728, 5.91], [-1.258, -5.089, 5.908], [0.002, -2.909, 5.91], [-2.519, -7.264, 5.912], [-2.518, -2.907, 5.908], [-1.258, -0.726, 5.91], [1.26, -5.088, 5.91], [0.003, -7.265, 5.912], [-2.517, -8.719, 6.421], [-3.776, -2.181, 6.426], [-1.258, -2.181, 6.419], [0.001, -4.363, 6.422], [0.001, -8.72, 6.421], [-2.516, -4.361, 6.421], [-1.258, -6.542, 6.425], [1.259, -6.539, 6.431], [-1.257, -2.182, 7.968], [-3.776, -2.179, 7.974], [-2.516, -8.719, 7.97], [0.002, -8.722, 7.971], [0.001, -4.362, 7.971], [-2.516, -4.362, 7.97], [-1.257, -6.541, 7.974], [1.261, -6.545, 7.982], [-2.514, -1.454, 8.464], [-0.001, -1.451, 8.464], [-1.258, -3.635, 8.468], [-3.775, -3.634, 8.468], [1.26, -7.999, 8.477], [-1.257, -7.995, 8.473], [0.002, -5.814, 8.476], [-2.516, -5.814, 8.478], [-2.517, -1.447, 9.845], [0.002, -1.445, 9.844], [-3.78, -3.634, 9.836], [-1.255, -8.002, 9.836], [-1.253, -3.632, 9.839], [0.016, -5.818, 9.837], [1.259, -7.989, 9.851], [-2.528, -5.822, 9.84], [-1.276, -0.907, 12.553], [-3.804, -2.46, 12.838], [-1.276, -4.002, 13.088], [-1.275, -8.551, 13.862], [1.235, -4.786, 14.771], [-1.291, -6.397, 14.948], [-2.535, -2.003, 15.054], [-0.008, -1.997, 15.055], [1.236, -7.955, 15.305], [-1.277, -4.025, 16.225], [-3.796, -0.016, 17.081], [-1.275, -1.618, 17.413], [-0.022, -5.988, 17.426], [-2.536, -5.995, 17.426], [-3.792, -3.214, 17.708], [1.241, -7.982, 18.629], [-1.274, -4.042, 19.525], [1.242, -5.631, 19.833], [-0.021, -1.258, 19.822], [-2.537, -1.263, 19.825], [-1.278, -7.225, 20.127], [-3.796, -3.259, 21.018]]}}, {"contact_face": "(311)", "contact_strains_percent": [-2.1, -6.2], "area_angstrom2": 43.9, "formula": "C160F16Mo21Zr12", "electron_barrier_eV": 0.29, "hole_barrier_eV": 5.0, "interface_energy_J_per_m2": -3.1, "rough_electron_barriers_at_the_semiconductors_upper_and_lower_faces_from_the_field_in_its_middle_eV": [0.07, 0.51], "k_mesh": [6, 4, 1], "largest_force_eV_per_angstrom": 0.188, "relaxation_settled": true, "thickest_mixed_layer_angstrom": 0.0, "contact_atoms": 33, "contact_atoms_over_3.6_angstrom_from_the_semiconductors": 33, "structure_from_the_learned_potential": {"lattice_angstrom": [[-5.035, 0.0, 0.0], [2.518, -8.722, 0.0], [2.518, -0.22, 38.068]], "species": ["Zr", "Mo", "Mo", "Mo", "Zr", "Mo", "Zr", "Mo", "Mo", "Mo", "Zr", "F", "F", "F", "F", "F", "F", "F", "F", "C", "C", "C", "C", "C", "C", "C", "C", "C", "C", "C", "C", "C", "C", "C", "C", "C", "C", "C", "C", "C", "C", "C", "C", "C", "C", "C", "C", "C", "C", "C", "C", "C", "C", "C", "C", "C", "C", "C", "C", "C", "C", "C", "C", "C", "C", "C", "C", "C", "C", "C", "C", "C", "C", "C", "C", "C", "C", "C", "C", "C", "C", "C", "C", "C", "C", "C", "C", "C", "C", "C", "C", "C", "C", "C", "C", "C", "C", "C", "C", "C", "C", "C", "C", "C", "C", "C", "C", "C", "C", "C", "C", "C", "C", "C", "C", "C", "C", "C", "C", "C", "C", "C", "C", "C", "C", "C", "C", "C", "C", "C", "C", "C", "C", "C", "C", "C", "C", "C", "C", "C", "C", "C", "C", "C", "C", "C", "C", "C", "C", "C", "C", "C", "C", "C", "C", "C", "C", "C", "C", "C", "C", "C", "C", "C", "C", "C", "C", "C", "C", "C", "C", "C", "C", "C", "C", "C", "C", "C", "C", "F", "F", "F", "F", "F", "F", "F", "F", "Zr", "Mo", "Zr", "Mo", "Zr", "Mo", "Mo", "Mo", "Zr", "Mo", "Zr", "Mo", "Mo", "Mo", "Zr", "Mo", "Zr", "Mo", "Mo", "Mo", "Zr", "Mo"], "cartesian_positions_angstrom": [[1.283, -6.12, -16.925], [-1.237, -4.524, -16.659], [0.02, -0.185, -16.591], [-2.493, -0.18, -16.594], [-3.758, -2.95, -16.354], [-1.241, -6.903, -15.446], [-1.25, -2.175, -14.61], [-2.591, -4.892, -14.362], [0.1, -4.889, -14.364], [-3.817, -0.71, -14.342], [1.274, -7.678, -14.013], [-3.772, -2.18, -11.922], [-1.262, -2.173, -11.926], [-2.52, -8.722, -11.913], [-2.514, -4.356, -11.911], [-0.004, -8.716, -11.912], [0.001, -4.362, -11.915], [-1.253, -6.548, -11.89], [1.247, -6.52, -11.89], [-3.778, -2.177, -10.512], [-1.26, -2.179, -10.509], [-2.52, -4.365, -10.5], [-0.001, -4.359, -10.502], [-1.261, -6.544, -10.496], [-5.036, 0.001, -10.486], [-2.519, 0.002, -10.491], [1.259, -6.542, -10.473], [-0.002, -1.456, -10.026], [-2.516, -1.452, -10.027], [-1.262, -3.632, -10.027], [-3.775, -3.634, -10.024], [-2.517, -5.816, -10.012], [1.257, -7.995, -10.021], [-1.258, -7.995, -10.013], [-0.002, -5.813, -10.018], [-3.776, -3.634, -8.47], [0.001, -1.457, -8.47], [-2.518, -1.456, -8.468], [-1.262, -3.637, -8.467], [-2.516, -5.814, -8.46], [-1.261, -8.001, -8.464], [1.259, -7.996, -8.467], [-0.003, -5.81, -8.465], [-0.001, -2.91, -7.96], [-2.519, -2.907, -7.959], [-3.778, -0.73, -7.957], [-1.257, -0.728, -7.957], [1.26, -5.088, -7.954], [-1.26, -5.087, -7.956], [-2.517, -7.271, -7.956], [-0.002, -7.269, -7.954], [-3.777, -0.728, -6.416], [0.0, -2.908, -6.418], [-2.519, -2.908, -6.417], [1.258, -5.087, -6.414], [-1.26, -5.088, -6.419], [-1.258, -0.728, -6.414], [-2.518, -7.27, -6.416], [-0.0, -7.268, -6.412], [-1.259, -2.183, -5.905], [-3.778, -2.182, -5.902], [-2.519, -0.001, -5.903], [-2.518, -4.361, -5.902], [0.0, -4.362, -5.903], [0.0, -0.001, -5.9], [-1.259, -6.54, -5.901], [1.26, -6.541, -5.903], [-2.517, -4.364, -4.365], [-3.776, -2.18, -4.364], [-0.001, -4.361, -4.365], [0.0, -8.724, -4.366], [-1.259, -2.182, -4.364], [-1.261, -6.54, -4.364], [-0.0, 0.001, -4.364], [1.258, -6.541, -4.365], [0.004, -1.451, -3.849], [1.258, -7.998, -3.849], [0.002, -5.816, -3.853], [-2.52, -1.455, -3.849], [-1.261, -7.993, -3.854], [-2.52, -5.812, -3.848], [-3.776, -3.634, -3.852], [-1.258, -3.64, -3.85], [0.0, -1.454, -2.313], [1.259, -7.995, -2.313], [0.0, -5.814, -2.313], [-2.518, -1.454, -2.313], [-1.259, -7.995, -2.313], [-2.518, -5.814, -2.313], [-3.777, -3.634, -2.313], [-1.259, -3.634, -2.313], [-3.777, -0.727, -1.799], [-2.518, -7.268, -1.799], [1.259, -5.088, -1.799], [-1.259, -0.727, -1.799], [0.0, -7.268, -1.799], [-1.259, -5.088, -1.799], [-2.518, -2.907, -1.799], [0.0, -2.907, -1.799], [-3.777, -0.727, -0.257], [-2.518, -7.268, -0.257], [1.259, -5.088, -0.257], [-1.259, -0.727, -0.257], [0.0, -7.268, -0.257], [-1.259, -5.088, -0.257], [-2.518, -2.907, -0.257], [0.0, -2.907, -0.257], [-2.518, 0.0, 0.257], [-1.259, -6.541, 0.257], [-2.518, -4.361, 0.257], [0.0, 0.0, 0.257], [1.259, -6.541, 0.257], [0.0, -4.361, 0.257], [-1.259, -2.18, 0.257], [-3.777, -2.18, 0.257], [-2.518, 0.0, 1.799], [-1.259, -6.541, 1.799], [-2.518, -4.361, 1.799], [0.0, 0.0, 1.799], [1.259, -6.541, 1.799], [0.0, -4.361, 1.799], [-1.259, -2.18, 1.799], [-3.777, -2.18, 1.799], [1.259, -7.995, 2.313], [0.0, -5.814, 2.313], [-1.259, -3.634, 2.313], [-1.259, -7.995, 2.313], [-2.518, -5.814, 2.313], [-3.777, -3.634, 2.313], [0.0, -1.454, 2.313], [-2.518, -1.454, 2.313], [1.261, -7.996, 3.85], [0.0, -5.814, 3.851], [-1.261, -3.636, 3.85], [-1.261, -7.995, 3.852], [-2.524, -5.815, 3.85], [-3.775, -3.639, 3.853], [-0.0, -1.453, 3.852], [-2.514, -1.452, 3.854], [1.257, -5.09, 4.362], [-2.517, -2.908, 4.363], [0.001, -7.267, 4.365], [-3.775, -0.726, 4.361], [-1.259, -5.093, 4.359], [0.002, -2.908, 4.359], [-2.519, -7.27, 4.362], [-1.259, -0.728, 4.365], [1.255, -5.09, 5.898], [-2.518, -2.907, 5.9], [-2.521, -7.266, 5.906], [-0.001, -2.903, 5.899], [-3.773, -0.725, 5.907], [-0.001, -7.268, 5.907], [-1.264, -5.088, 5.898], [-1.257, -0.722, 5.905], [-2.52, -4.361, 6.406], [-0.001, -4.358, 6.406], [1.257, -6.54, 6.42], [-1.26, -6.538, 6.419], [-3.773, -2.176, 6.416], [-2.517, -0.0, 6.421], [-1.258, -2.177, 6.41], [-2.516, -8.722, 6.42], [0.0, -4.36, 7.953], [1.261, -6.544, 7.974], [-2.517, -4.359, 7.949], [-1.258, -6.546, 7.971], [-1.261, -2.174, 7.963], [-3.78, -2.174, 7.968], [-5.035, 0.005, 7.974], [-2.516, 0.006, 7.975], [-1.256, -3.63, 8.4], [-3.775, -3.626, 8.422], [0.002, -5.814, 8.44], [-2.517, -5.812, 8.445], [-0.001, -1.447, 8.453], [1.26, -7.992, 8.473], [-2.515, -1.449, 8.455], [-1.257, -7.998, 8.474], [-1.259, -3.613, 9.822], [-3.777, -3.641, 9.83], [1.269, -7.992, 9.863], [-2.516, -5.808, 9.862], [-1.256, -7.987, 9.862], [0.012, -5.801, 9.859], [0.023, -1.466, 9.868], [-2.539, -1.468, 9.868], [-1.203, -4.843, 11.842], [-3.779, -3.221, 12.187], [-1.235, -1.581, 12.273], [1.308, -5.835, 13.155], [-3.749, -0.819, 14.018], [1.285, -7.941, 14.197], [0.038, -3.609, 14.336], [-2.485, -3.613, 14.335], [-1.219, -6.39, 14.63], [-1.233, -1.552, 15.456], [1.296, -5.604, 16.377], [-2.486, -8.357, 16.69], [0.029, -8.354, 16.692], [-1.225, -3.987, 16.641], [-3.745, -2.393, 16.964], [-1.227, -6.387, 17.864], [-1.229, -1.598, 18.772], [0.024, -4.377, 19.038], [-2.486, -4.375, 19.04], [-1.226, -8.733, 19.113], [1.29, -7.136, 19.359], [-3.753, -2.38, 20.264]]}, "structure_relaxed_in_r2scan": {"lattice_angstrom": [[-5.035, 0.0, 0.0], [2.518, -8.722, 0.0], [2.515, -0.187, 40.401]], "species": ["Zr", "Mo", "Mo", "Mo", "Zr", "Mo", "Zr", "Mo", "Mo", "Mo", "Zr", "F", "F", "F", "F", "F", "F", "F", "F", "C", "C", "C", "C", "C", "C", "C", "C", "C", "C", "C", "C", "C", "C", "C", "C", "C", "C", "C", "C", "C", "C", "C", "C", "C", "C", "C", "C", "C", "C", "C", "C", "C", "C", "C", "C", "C", "C", "C", "C", "C", "C", "C", "C", "C", "C", "C", "C", "C", "C", "C", "C", "C", "C", "C", "C", "C", "C", "C", "C", "C", "C", "C", "C", "C", "C", "C", "C", "C", "C", "C", "C", "C", "C", "C", "C", "C", "C", "C", "C", "C", "C", "C", "C", "C", "C", "C", "C", "C", "C", "C", "C", "C", "C", "C", "C", "C", "C", "C", "C", "C", "C", "C", "C", "C", "C", "C", "C", "C", "C", "C", "C", "C", "C", "C", "C", "C", "C", "C", "C", "C", "C", "C", "C", "C", "C", "C", "C", "C", "C", "C", "C", "C", "C", "C", "C", "C", "C", "C", "C", "C", "C", "C", "C", "C", "C", "C", "C", "C", "C", "C", "C", "C", "C", "C", "C", "C", "C", "C", "C", "F", "F", "F", "F", "F", "F", "F", "F", "Zr", "Mo", "Zr", "Mo", "Zr", "Mo", "Mo", "Mo", "Zr", "Mo", "Zr", "Mo", "Mo", "Mo", "Zr", "Mo", "Zr", "Mo", "Mo", "Mo", "Zr", "Mo"], "cartesian_positions_angstrom": [[1.278, -6.178, -18.428], [-1.231, -4.592, -18.138], [0.016, -0.238, -18.15], [-2.504, -0.228, -18.142], [-3.751, -3.012, -17.83], [-1.245, -6.938, -16.906], [-1.222, -2.154, -16.083], [-2.576, -4.921, -15.798], [0.101, -4.938, -15.808], [-3.72, -0.624, -15.814], [1.275, -7.691, -15.575], [-3.787, -2.192, -11.889], [-1.249, -2.186, -11.888], [-2.522, -8.727, -11.888], [-2.519, -4.361, -11.889], [0.004, -8.723, -11.887], [0.002, -4.351, -11.889], [-1.266, -6.541, -11.887], [1.265, -6.542, -11.886], [-3.778, -2.182, -10.529], [-1.26, -2.181, -10.528], [-2.519, -4.361, -10.53], [-0.0, -4.361, -10.529], [-1.259, -6.54, -10.526], [-5.035, 0.0, -10.526], [-2.519, -0.001, -10.526], [1.257, -6.54, -10.524], [-0.001, -1.454, -10.026], [-2.519, -1.454, -10.023], [-1.26, -3.634, -10.025], [-3.777, -3.635, -10.025], [-2.519, -5.814, -10.026], [1.258, -7.995, -10.028], [-1.259, -7.994, -10.023], [-0.001, -5.814, -10.021], [-3.777, -3.633, -8.48], [-0.001, -1.455, -8.48], [-2.518, -1.455, -8.477], [-1.259, -3.633, -8.478], [-2.518, -5.815, -8.479], [-1.26, -7.997, -8.477], [1.258, -7.996, -8.481], [-0.002, -5.814, -8.476], [0.0, -2.908, -7.964], [-2.519, -2.908, -7.964], [-3.778, -0.729, -7.965], [-1.259, -0.728, -7.963], [1.259, -5.086, -7.964], [-1.26, -5.086, -7.964], [-2.519, -7.269, -7.966], [-0.001, -7.27, -7.965], [-3.777, -0.727, -6.422], [-0.0, -2.907, -6.422], [-2.518, -2.907, -6.422], [1.258, -5.089, -6.423], [-1.259, -5.088, -6.423], [-1.26, -0.728, -6.421], [-2.519, -7.268, -6.423], [-0.0, -7.268, -6.422], [-1.259, -2.181, -5.909], [-3.777, -2.181, -5.909], [-2.518, 0.0, -5.909], [-2.518, -4.362, -5.911], [-0.0, -4.362, -5.909], [-0.001, -0.0, -5.909], [-1.26, -6.541, -5.907], [1.258, -6.541, -5.909], [-2.518, -4.361, -4.369], [-3.777, -2.18, -4.368], [-0.0, -4.361, -4.367], [-0.0, -8.722, -4.367], [-1.259, -2.18, -4.367], [-1.26, -6.541, -4.366], [-0.0, -0.001, -4.367], [1.259, -6.542, -4.368], [0.0, -1.454, -3.853], [1.259, -7.995, -3.853], [-0.0, -5.815, -3.853], [-2.519, -1.454, -3.853], [-1.26, -7.995, -3.854], [-2.518, -5.814, -3.853], [-3.777, -3.634, -3.854], [-1.259, -3.635, -3.853], [0.0, -1.454, -2.313], [1.259, -7.995, -2.313], [0.0, -5.814, -2.313], [-2.518, -1.454, -2.313], [-1.259, -7.995, -2.313], [-2.518, -5.814, -2.313], [-3.777, -3.634, -2.313], [-1.259, -3.634, -2.313], [-3.777, -0.727, -1.799], [-2.518, -7.268, -1.799], [1.259, -5.088, -1.799], [-1.259, -0.727, -1.799], [0.0, -7.268, -1.799], [-1.259, -5.088, -1.799], [-2.518, -2.907, -1.799], [0.0, -2.907, -1.799], [-3.777, -0.727, -0.257], [-2.518, -7.268, -0.257], [1.259, -5.088, -0.257], [-1.259, -0.727, -0.257], [0.0, -7.268, -0.257], [-1.259, -5.088, -0.257], [-2.518, -2.907, -0.257], [0.0, -2.907, -0.257], [-2.518, 0.0, 0.257], [-1.259, -6.541, 0.257], [-2.518, -4.361, 0.257], [0.0, 0.0, 0.257], [1.259, -6.541, 0.257], [0.0, -4.361, 0.257], [-1.259, -2.18, 0.257], [-3.777, -2.18, 0.257], [-2.518, 0.0, 1.799], [-1.259, -6.541, 1.799], [-2.518, -4.361, 1.799], [0.0, 0.0, 1.799], [1.259, -6.541, 1.799], [0.0, -4.361, 1.799], [-1.259, -2.18, 1.799], [-3.777, -2.18, 1.799], [1.259, -7.995, 2.313], [0.0, -5.814, 2.313], [-1.259, -3.634, 2.313], [-1.259, -7.995, 2.313], [-2.518, -5.814, 2.313], [-3.777, -3.634, 2.313], [0.0, -1.454, 2.313], [-2.518, -1.454, 2.313], [1.26, -7.995, 3.854], [0.001, -5.815, 3.853], [-1.257, -3.633, 3.853], [-1.258, -7.994, 3.853], [-2.516, -5.816, 3.853], [-3.776, -3.634, 3.853], [0.001, -1.453, 3.853], [-2.517, -1.452, 3.853], [1.26, -5.088, 4.365], [-2.517, -2.907, 4.367], [0.001, -7.268, 4.369], [-3.776, -0.725, 4.366], [-1.258, -5.087, 4.365], [0.001, -2.906, 4.367], [-2.517, -7.268, 4.369], [-1.258, -0.726, 4.367], [1.26, -5.087, 5.907], [-2.517, -2.907, 5.909], [-2.516, -7.267, 5.912], [0.002, -2.907, 5.91], [-3.775, -0.728, 5.909], [0.001, -7.268, 5.913], [-1.257, -5.086, 5.908], [-1.258, -0.726, 5.909], [-2.516, -4.361, 6.422], [0.002, -4.361, 6.422], [1.26, -6.54, 6.425], [-1.257, -6.539, 6.424], [-3.775, -2.18, 6.423], [-2.517, -0.0, 6.425], [-1.258, -2.18, 6.423], [-2.516, -8.722, 6.422], [0.002, -4.36, 7.97], [1.261, -6.54, 7.976], [-2.516, -4.36, 7.971], [-1.256, -6.542, 7.972], [-1.257, -2.181, 7.972], [-3.775, -2.178, 7.971], [-5.034, 0.0, 7.969], [-2.515, -0.0, 7.972], [-1.256, -3.634, 8.464], [-3.775, -3.631, 8.466], [0.001, -5.813, 8.47], [-2.514, -5.814, 8.47], [0.001, -1.452, 8.472], [1.261, -7.996, 8.475], [-2.515, -1.453, 8.472], [-1.257, -7.997, 8.474], [-1.253, -3.633, 9.846], [-3.774, -3.632, 9.838], [1.252, -7.99, 9.838], [-2.516, -5.812, 9.844], [-1.253, -7.997, 9.836], [0.002, -5.814, 9.843], [0.006, -1.461, 9.839], [-2.52, -1.458, 9.84], [-1.261, -4.768, 12.583], [-3.769, -3.229, 12.87], [-1.258, -1.682, 13.148], [1.266, -5.851, 13.896], [-3.764, -0.905, 14.824], [1.283, -8.01, 14.996], [0.01, -3.684, 15.095], [-2.52, -3.69, 15.099], [-1.244, -6.451, 15.339], [-1.251, -1.668, 16.277], [1.27, -5.672, 17.122], [-2.509, -8.415, 17.47], [0.013, -8.421, 17.472], [-1.25, -4.073, 17.459], [-3.769, -2.476, 17.756], [-1.249, -6.427, 18.671], [-1.251, -1.648, 19.573], [0.012, -4.425, 19.872], [-2.504, -4.43, 19.868], [-1.25, -8.78, 19.876], [1.269, -7.185, 20.172], [-3.762, -2.43, 21.067]]}}, {"contact_face": "(111)", "contact_strains_percent": [-6.2, -6.2], "area_angstrom2": 22.0, "formula": "C80F8Mo13Zr8", "electron_barrier_eV": 0.26, "hole_barrier_eV": 5.04, "interface_energy_J_per_m2": -3.57, "rough_electron_barriers_at_the_semiconductors_upper_and_lower_faces_from_the_field_in_its_middle_eV": [0.17, 0.35], "k_mesh": [6, 6, 1], "largest_force_eV_per_angstrom": 0.117, "relaxation_settled": true, "thickest_mixed_layer_angstrom": 0.0, "contact_atoms": 21, "contact_atoms_over_3.6_angstrom_from_the_semiconductors": 21, "structure_from_the_learned_potential": {"lattice_angstrom": [[5.035, 0.0, 0.0], [-2.518, 4.361, 0.0], [-0.075, -1.514, 41.006]], "species": ["Mo", "Mo", "Mo", "Zr", "Mo", "Zr", "F", "F", "F", "F", "C", "C", "C", "C", "C", "C", "C", "C", "C", "C", "C", "C", "C", "C", "C", "C", "C", "C", "C", "C", "C", "C", "C", "C", "C", "C", "C", "C", "C", "C", "C", "C", "C", "C", "C", "C", "C", "C", "C", "C", "C", "C", "C", "C", "C", "C", "C", "C", "C", "C", "C", "C", "C", "C", "C", "C", "C", "C", "C", "C", "C", "C", "C", "C", "C", "C", "C", "C", "C", "C", "C", "C", "C", "C", "C", "C", "C", "C", "C", "C", "F", "F", "F", "F", "Zr", "Mo", "Zr", "Mo", "Mo", "Mo", "Zr", "Mo", "Zr", "Mo", "Mo", "Mo", "Zr", "Mo", "Zr"], "cartesian_positions_angstrom": [[2.541, 2.908, -16.883], [3.796, 0.732, -16.881], [1.284, 0.731, -16.88], [0.02, 2.907, -15.234], [2.523, 4.362, -14.565], [2.532, 1.452, -14.024], [-1.248, 2.18, -11.911], [0.016, 0.0, -11.913], [1.254, 2.194, -11.911], [2.528, -0.017, -11.915], [3.778, 2.177, -10.497], [0.004, -0.003, -10.507], [1.263, 2.179, -10.498], [2.52, -0.002, -10.5], [1.26, 0.724, -10.025], [0.002, 2.905, -10.021], [3.781, 0.723, -10.025], [2.522, 2.907, -10.024], [1.265, 0.724, -8.473], [0.006, 2.903, -8.475], [3.781, 0.722, -8.473], [2.523, 2.903, -8.474], [0.005, 1.452, -7.962], [2.524, 1.451, -7.964], [-1.252, 3.63, -7.963], [1.266, 3.628, -7.962], [0.004, 1.451, -6.418], [2.52, 1.453, -6.422], [-1.257, 3.633, -6.418], [1.263, 3.63, -6.419], [1.262, 2.177, -5.905], [-1.256, 2.178, -5.908], [2.522, -0.001, -5.909], [0.003, -0.002, -5.911], [1.268, 2.176, -4.367], [-1.254, 2.178, -4.368], [2.524, -0.002, -4.369], [0.007, -0.004, -4.371], [1.266, 0.722, -3.855], [0.008, 2.903, -3.861], [3.784, 0.723, -3.855], [2.524, 2.903, -3.854], [1.259, 0.727, -2.313], [0.0, 2.907, -2.313], [3.777, 0.727, -2.313], [2.518, 2.907, -2.313], [2.518, 1.454, -1.799], [1.259, 3.634, -1.799], [0.0, 1.454, -1.799], [-1.259, 3.634, -1.799], [2.518, 1.454, -0.257], [1.259, 3.634, -0.257], [0.0, 1.454, -0.257], [-1.259, 3.634, -0.257], [-1.259, 2.18, 0.257], [-2.518, 4.361, 0.257], [1.259, 2.18, 0.257], [0.0, 4.361, 0.257], [-1.259, 2.18, 1.799], [-2.518, 4.361, 1.799], [1.259, 2.18, 1.799], [0.0, 4.361, 1.799], [0.0, 2.907, 2.313], [1.259, 0.727, 2.313], [2.518, 2.907, 2.313], [3.777, 0.727, 2.313], [-0.001, 2.911, 3.854], [1.259, 0.731, 3.853], [2.515, 2.91, 3.856], [3.771, 0.73, 3.858], [2.513, 1.457, 4.362], [1.256, 3.635, 4.363], [-0.002, 1.455, 4.366], [-1.26, 3.638, 4.37], [2.512, 1.457, 5.901], [1.255, 3.639, 5.908], [-0.002, 1.457, 5.906], [-1.262, 3.639, 5.911], [1.257, 2.183, 6.417], [-0.002, 0.005, 6.416], [3.773, 2.182, 6.415], [-0.003, 4.366, 6.417], [1.257, 2.182, 7.97], [3.777, 2.183, 7.973], [5.036, -0.004, 7.971], [2.52, 0.0, 7.967], [0.001, 2.909, 8.444], [1.26, 0.728, 8.444], [3.78, 0.726, 8.438], [2.515, 2.906, 8.457], [0.005, 2.925, 9.859], [2.527, 2.908, 9.863], [3.762, 0.715, 9.853], [1.267, 0.728, 9.863], [-0.033, 1.408, 11.964], [2.479, 2.871, 12.501], [-0.033, 4.313, 13.176], [2.484, 4.316, 14.817], [3.744, 2.131, 14.82], [1.223, 2.131, 14.82], [-0.035, 4.31, 16.56], [-0.036, 1.402, 17.149], [2.479, 2.856, 17.729], [-0.041, 2.854, 19.47], [3.736, 0.673, 19.472], [1.218, 0.674, 19.473], [2.475, 2.853, 21.209], [-0.044, 4.306, 21.792], [-0.047, 1.399, 22.381]]}, "structure_relaxed_in_r2scan": {"lattice_angstrom": [[5.035, 0.0, 0.0], [-2.518, 4.361, 0.0], [-0.059, -1.509, 43.1]], "species": ["Mo", "Mo", "Mo", "Zr", "Mo", "Zr", "F", "F", "F", "F", "C", "C", "C", "C", "C", "C", "C", "C", "C", "C", "C", "C", "C", "C", "C", "C", "C", "C", "C", "C", "C", "C", "C", "C", "C", "C", "C", "C", "C", "C", "C", "C", "C", "C", "C", "C", "C", "C", "C", "C", "C", "C", "C", "C", "C", "C", "C", "C", "C", "C", "C", "C", "C", "C", "C", "C", "C", "C", "C", "C", "C", "C", "C", "C", "C", "C", "C", "C", "C", "C", "C", "C", "C", "C", "C", "C", "C", "C", "C", "C", "F", "F", "F", "F", "Zr", "Mo", "Zr", "Mo", "Mo", "Mo", "Zr", "Mo", "Zr", "Mo", "Mo", "Mo", "Zr", "Mo", "Zr"], "cartesian_positions_angstrom": [[2.536, 2.915, -18.129], [3.792, 0.739, -18.133], [1.28, 0.74, -18.13], [0.029, 2.914, -16.454], [2.54, 4.373, -15.779], [2.517, 1.48, -15.326], [-1.252, 2.184, -11.891], [0.002, -0.0, -11.887], [1.254, 2.181, -11.891], [2.516, -0.006, -11.891], [3.776, 2.18, -10.529], [-0.0, -0.001, -10.528], [1.259, 2.18, -10.529], [2.518, -0.001, -10.529], [1.259, 0.727, -10.027], [-0.0, 2.907, -10.027], [3.776, 0.727, -10.025], [2.518, 2.906, -10.026], [1.259, 0.726, -8.479], [0.0, 2.907, -8.479], [3.777, 0.726, -8.478], [2.518, 2.907, -8.478], [0.0, 1.454, -7.964], [2.517, 1.453, -7.966], [-1.259, 3.634, -7.965], [1.259, 3.633, -7.964], [0.001, 1.453, -6.423], [2.518, 1.453, -6.424], [-1.258, 3.633, -6.423], [1.26, 3.634, -6.423], [1.26, 2.18, -5.91], [-1.258, 2.18, -5.91], [2.518, -0.0, -5.909], [0.001, -0.001, -5.909], [1.259, 2.18, -4.368], [-1.258, 2.18, -4.368], [2.519, -0.0, -4.368], [0.001, -0.001, -4.368], [1.26, 0.727, -3.854], [0.0, 2.907, -3.855], [3.777, 0.726, -3.854], [2.518, 2.906, -3.854], [1.259, 0.727, -2.313], [0.0, 2.907, -2.313], [3.777, 0.727, -2.313], [2.518, 2.907, -2.313], [2.518, 1.454, -1.799], [1.259, 3.634, -1.799], [0.0, 1.454, -1.799], [-1.259, 3.634, -1.799], [2.518, 1.454, -0.257], [1.259, 3.634, -0.257], [0.0, 1.454, -0.257], [-1.259, 3.634, -0.257], [-1.259, 2.18, 0.257], [-2.518, 4.361, 0.257], [1.259, 2.18, 0.257], [0.0, 4.361, 0.257], [-1.259, 2.18, 1.799], [-2.518, 4.361, 1.799], [1.259, 2.18, 1.799], [0.0, 4.361, 1.799], [0.0, 2.907, 2.313], [1.259, 0.727, 2.313], [2.518, 2.907, 2.313], [3.777, 0.727, 2.313], [0.0, 2.908, 3.854], [1.258, 0.728, 3.854], [2.517, 2.908, 3.855], [3.776, 0.727, 3.854], [2.517, 1.454, 4.368], [1.258, 3.635, 4.368], [-0.001, 1.454, 4.368], [-1.259, 3.635, 4.368], [2.517, 1.455, 5.91], [1.258, 3.635, 5.911], [-0.001, 1.455, 5.91], [-1.26, 3.636, 5.91], [1.257, 2.181, 6.424], [-0.001, 0.002, 6.425], [3.776, 2.182, 6.422], [-0.001, 4.362, 6.424], [1.257, 2.182, 7.972], [3.775, 2.181, 7.971], [5.034, 0.002, 7.973], [2.516, 0.002, 7.974], [-0.002, 2.908, 8.472], [1.257, 0.729, 8.472], [3.775, 0.729, 8.473], [2.516, 2.908, 8.47], [-0.002, 2.914, 9.843], [2.518, 2.91, 9.837], [3.772, 0.727, 9.844], [1.26, 0.726, 9.843], [-0.042, 1.396, 12.759], [2.456, 2.863, 13.241], [-0.071, 4.322, 13.919], [2.457, 4.323, 15.584], [3.718, 2.137, 15.587], [1.195, 2.136, 15.584], [-0.056, 4.318, 17.339], [-0.063, 1.415, 17.937], [2.456, 2.868, 18.522], [-0.051, 2.864, 20.279], [3.726, 0.683, 20.279], [1.208, 0.683, 20.279], [2.477, 2.859, 22.035], [-0.039, 4.313, 22.62], [-0.045, 1.41, 23.22]]}}, {"contact_face": "(111)", "contact_strains_percent": [-6.2, -6.2], "area_angstrom2": 22.0, "formula": "C72F8Mo13Zr8", "electron_barrier_eV": 0.23, "hole_barrier_eV": 5.07, "interface_energy_J_per_m2": -3.55, "k_mesh": [6, 6, 1], "largest_force_eV_per_angstrom": 0.208, "relaxation_settled": true, "thickest_mixed_layer_angstrom": 0.0, "contact_atoms": 21, "contact_atoms_over_3.6_angstrom_from_the_semiconductors": 21, "structure_from_the_learned_potential": {"lattice_angstrom": [[5.035, 0.0, 0.0], [-2.518, 4.361, 0.0], [-1.312, -2.254, 38.975]], "species": ["Mo", "Mo", "Mo", "Zr", "Mo", "Zr", "F", "F", "F", "F", "C", "C", "C", "C", "C", "C", "C", "C", "C", "C", "C", "C", "C", "C", "C", "C", "C", "C", "C", "C", "C", "C", "C", "C", "C", "C", "C", "C", "C", "C", "C", "C", "C", "C", "C", "C", "C", "C", "C", "C", "C", "C", "C", "C", "C", "C", "C", "C", "C", "C", "C", "C", "C", "C", "C", "C", "C", "C", "C", "C", "C", "C", "C", "C", "C", "C", "C", "C", "C", "C", "C", "C", "F", "F", "F", "F", "Zr", "Mo", "Zr", "Mo", "Mo", "Mo", "Zr", "Mo", "Zr", "Mo", "Mo", "Mo", "Zr", "Mo", "Zr"], "cartesian_positions_angstrom": [[3.8, 2.183, -14.842], [1.287, 2.184, -14.841], [0.026, 4.368, -14.838], [2.544, 4.362, -13.194], [0.012, 2.91, -12.522], [2.543, 1.456, -11.983], [-0.005, 2.906, -9.868], [2.514, 2.914, -9.858], [1.248, 0.727, -9.859], [3.792, 0.724, -9.858], [0.0, 2.906, -8.457], [2.513, 2.906, -8.443], [1.257, 0.729, -8.444], [3.774, 0.727, -8.442], [-1.259, 3.632, -7.978], [-0.003, 1.455, -7.969], [1.255, 3.633, -7.971], [2.516, 1.454, -7.968], [-1.257, 3.632, -6.422], [2.517, 1.456, -6.414], [1.26, 3.631, -6.417], [-0.001, 1.454, -6.412], [-1.258, 2.181, -5.906], [2.519, 4.359, -5.908], [1.258, 2.179, -5.904], [0.0, 4.36, -5.908], [-1.258, 2.183, -4.366], [1.258, 2.182, -4.364], [-0.001, 4.362, -4.365], [5.035, 0.003, -4.365], [1.259, 0.729, -3.854], [-0.001, 2.909, -3.855], [3.776, 0.73, -3.854], [2.518, 2.908, -3.855], [1.259, 0.727, -2.313], [0.0, 2.907, -2.313], [3.777, 0.727, -2.313], [2.518, 2.907, -2.313], [2.518, 1.454, -1.799], [1.259, 3.634, -1.799], [0.0, 1.454, -1.799], [-1.259, 3.634, -1.799], [2.518, 1.454, -0.257], [1.259, 3.634, -0.257], [0.0, 1.454, -0.257], [-1.259, 3.634, -0.257], [-1.259, 2.18, 0.257], [0.0, 0.0, 0.257], [1.259, 2.18, 0.257], [2.518, 0.0, 0.257], [-1.259, 2.18, 1.799], [0.0, 0.0, 1.799], [1.259, 2.18, 1.799], [2.518, 0.0, 1.799], [0.0, 2.907, 2.313], [1.259, 0.727, 2.313], [2.518, 2.907, 2.313], [3.777, 0.727, 2.313], [-0.0, 2.911, 3.856], [1.258, 0.726, 3.854], [2.516, 2.909, 3.852], [3.774, 0.728, 3.855], [-0.0, 1.455, 4.362], [2.515, 1.457, 4.369], [1.26, 3.636, 4.368], [-1.262, 3.634, 4.369], [-0.002, 1.456, 5.905], [2.519, 1.456, 5.913], [1.258, 3.634, 5.908], [-1.263, 3.634, 5.911], [-1.256, 2.181, 6.42], [1.256, 2.18, 6.414], [2.514, 4.365, 6.421], [0.0, 4.36, 6.419], [1.262, 2.178, 7.968], [-1.259, 2.18, 7.974], [-0.003, 0.001, 7.978], [2.517, 0.002, 7.973], [2.516, 2.905, 8.449], [1.259, 0.728, 8.446], [0.005, 2.906, 8.44], [3.773, 0.728, 8.462], [-0.003, 2.913, 9.854], [1.266, 0.72, 9.862], [2.524, 2.915, 9.861], [3.775, 0.734, 9.873], [1.237, 2.124, 11.976], [3.751, 0.675, 12.512], [-1.28, 3.574, 13.187], [-0.02, 1.394, 14.827], [2.493, 1.394, 14.831], [1.236, 3.571, 14.833], [-1.281, 3.572, 16.57], [1.237, 2.116, 17.16], [3.754, 0.663, 17.74], [2.494, 2.842, 19.481], [-0.023, 2.842, 19.482], [1.235, 0.661, 19.482], [3.753, 0.66, 21.218], [-1.282, 3.566, 21.802], [1.234, 2.113, 22.392]]}, "structure_relaxed_in_r2scan": {"lattice_angstrom": [[5.035, 0.0, 0.0], [-2.518, 4.361, 0.0], [-1.267, -2.248, 40.517]], "species": ["Mo", "Mo", "Mo", "Zr", "Mo", "Zr", "F", "F", "F", "F", "C", "C", "C", "C", "C", "C", "C", "C", "C", "C", "C", "C", "C", "C", "C", "C", "C", "C", "C", "C", "C", "C", "C", "C", "C", "C", "C", "C", "C", "C", "C", "C", "C", "C", "C", "C", "C", "C", "C", "C", "C", "C", "C", "C", "C", "C", "C", "C", "C", "C", "C", "C", "C", "C", "C", "C", "C", "C", "C", "C", "C", "C", "C", "C", "C", "C", "C", "C", "C", "C", "C", "C", "F", "F", "F", "F", "Zr", "Mo", "Zr", "Mo", "Mo", "Mo", "Zr", "Mo", "Zr", "Mo", "Mo", "Mo", "Zr", "Mo", "Zr"], "cartesian_positions_angstrom": [[3.762, 2.182, -15.685], [1.249, 2.182, -15.688], [-0.012, 4.367, -15.685], [2.498, 4.368, -14.015], [-0.012, 2.91, -13.341], [2.523, 1.446, -12.877], [0.008, 2.914, -9.845], [2.521, 2.904, -9.838], [1.257, 0.723, -9.837], [3.783, 0.712, -9.834], [0.004, 2.904, -8.48], [2.52, 2.904, -8.472], [1.265, 0.721, -8.47], [3.78, 0.726, -8.468], [-1.253, 3.627, -7.973], [0.006, 1.452, -7.974], [1.26, 3.631, -7.976], [2.52, 1.452, -7.971], [-1.258, 3.634, -6.423], [2.52, 1.452, -6.422], [1.262, 3.634, -6.426], [0.0, 1.452, -6.424], [-1.258, 2.18, -5.911], [2.519, 4.361, -5.908], [1.26, 2.18, -5.913], [0.002, 4.359, -5.911], [-1.259, 2.181, -4.369], [1.259, 2.181, -4.371], [0.001, 4.361, -4.369], [5.036, 0.0, -4.366], [1.26, 0.728, -3.854], [0.001, 2.908, -3.855], [3.776, 0.728, -3.854], [2.517, 2.907, -3.854], [1.259, 0.727, -2.313], [0.0, 2.907, -2.313], [3.777, 0.727, -2.313], [2.518, 2.907, -2.313], [2.518, 1.454, -1.799], [1.259, 3.634, -1.799], [0.0, 1.454, -1.799], [-1.259, 3.634, -1.799], [2.518, 1.454, -0.257], [1.259, 3.634, -0.257], [0.0, 1.454, -0.257], [-1.259, 3.634, -0.257], [-1.259, 2.18, 0.257], [0.0, 0.0, 0.257], [1.259, 2.18, 0.257], [2.518, 0.0, 0.257], [-1.259, 2.18, 1.799], [0.0, 0.0, 1.799], [1.259, 2.18, 1.799], [2.518, 0.0, 1.799], [0.0, 2.907, 2.313], [1.259, 0.727, 2.313], [2.518, 2.907, 2.313], [3.777, 0.727, 2.313], [0.0, 2.907, 3.853], [1.258, 0.728, 3.853], [2.517, 2.907, 3.854], [3.775, 0.728, 3.855], [-0.001, 1.454, 4.368], [2.516, 1.454, 4.369], [1.258, 3.635, 4.366], [-1.259, 3.635, 4.366], [-0.001, 1.454, 5.909], [2.515, 1.456, 5.91], [1.258, 3.636, 5.907], [-1.261, 3.636, 5.906], [-1.26, 2.183, 6.421], [1.256, 2.183, 6.424], [2.517, 4.362, 6.424], [-0.002, 4.362, 6.421], [1.258, 2.18, 7.974], [-1.26, 2.18, 7.971], [-0.001, -0.001, 7.974], [2.519, 0.002, 7.97], [2.516, 2.906, 8.468], [1.258, 0.727, 8.468], [-0.0, 2.908, 8.466], [3.777, 0.728, 8.469], [0.003, 2.905, 9.841], [1.245, 0.731, 9.844], [2.511, 2.917, 9.842], [3.782, 0.722, 9.84], [1.231, 2.12, 12.658], [3.766, 0.656, 13.131], [-1.262, 3.56, 13.805], [-0.008, 1.385, 15.465], [2.505, 1.385, 15.467], [1.248, 3.561, 15.464], [-1.273, 3.566, 17.214], [1.251, 2.108, 17.812], [3.768, 0.655, 18.392], [2.502, 2.84, 20.145], [-0.016, 2.84, 20.145], [1.243, 0.66, 20.145], [3.754, 0.664, 21.899], [-1.283, 3.572, 22.48], [1.242, 2.114, 23.081]]}}], "notes_on_the_results": {"notes": ["at electron barriers under 0.36 eV the Fermi level is inside r²SCAN's own conduction band, whose electrons may hold the barrier up", "the search could add or remove atoms at the chemical potentials given, as if from a reservoir, and the interface energy includes what that gained; had the two crystals been their only source, with pure elements left over, the same cells would give −3.25 J/m², or less if those elements reacted in turn"]}, "run_times": ["structure search with the learned potential PET-MAD, 4 runs (101 to 209 atoms): 1,005 to 1,648 s each on 16 vCPUs (AMD EPYC).", "r²SCAN relaxation in our DFT code, 4 runs (101 to 209 atoms): 742 to 926 s each on 16 vCPUs (AMD EPYC, Intel Xeon).", "r²SCAN single point in our DFT code, 4 runs (101 to 209 atoms): 226 to 1,610 s each on 16 vCPUs (AMD EPYC, Intel Xeon)."]}